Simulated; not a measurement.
{"formula": "Tl2CdU2Se6", "space_group": "C2/m", "property": "electric field gradients and quadrupole couplings", "method": {"name": "r²SCAN+rVV10", "program": "our DFT code", "known_error": "In our tests on 74 crystals, none a known magnet or with a U, 83 quadrupole couplings lay typically 10% from the measured ones, but small ones can be far off, and in four salts with nearly degenerate d orbitals Fe's Mössbauer splittings were mostly 1.6 to 3 times too large."}, "notes": ["The gradients are for atoms at rest. Vzz is the tensor's principal value of largest size. A site's number counts its element's sites in the structure's order.", "Spin–orbit coupling is left out, which can move the gradients at and beside Tl and U. In our tests it moved some heavy elements' by next to nothing, and Bi's in Bi₂Se₃ by over half.", "We haven't compared a gradient at Tl with measurement, so the known error doesn't cover it.", "The gradients are those of the magnetic state, whose order, uneven filling of the orbitals or slight distortion can give a site a gradient or an asymmetry that the structure's symmetry forbids. Where it makes a site's atoms differ, the largest is given.", "The remaining notes are on the crystal's structure and ground state.", "A partly filled 5f shell has several states in r²SCAN, and a calculation can end in one that is up to 0.1 eV per atom above the lowest, with another gap and another ranking of the magnetic orders.", "The ground state's moments on uranium are the spins alone, without the orbital moments that spin–orbit coupling brings. The real moments on uranium, and their order, may be quite different, or they may vanish.", "r²SCAN puts the filled 5f levels of uranium too high and the empty ones too low, which can close a gap.", "The ground state's band edges weren't searched for again with spin–orbit coupling, so its gap with that may be too wide. The ground state's two gaps alone don't show whether spin–orbit coupling has inverted the bands.", "r²SCAN+rVV10 can give a metal moments that are too large, or that the real one lacks, and can choose the wrong order."], "caution": "Some of these results are doubtful; see the notes after them.", "values": {"sites": {"Tl": {"Vzz_1e21_V_per_m2": -6.82, "asymmetry": 0.06}, "Cd": {"Vzz_1e21_V_per_m2": -3.6, "asymmetry": 0.38, "Vzz_axis": "towards a neighbouring Se"}, "U": {"Vzz_1e21_V_per_m2": null}, "Se1": {"Vzz_1e21_V_per_m2": 6.79, "asymmetry": 0.45}, "Se2": {"Vzz_1e21_V_per_m2": 8.91, "asymmetry": 0.59}}}, "structure": {"cell": {"a": 7.065, "b": 12.294, "c": 8.081, "beta": 106.45}, "sites": [["Tl", "4g", 0, 0.1635, 0], ["Cd", "2c", 0, 0, 0.5], ["U", "4h", 0, 0.3335, 0.5], ["Se", "4i", 0.2691, 0, 0.2978], ["Se", "8j", 0.2391, 0.1717, 0.7086]], "relaxed_in": "r²SCAN+rVV10", "starting_structure": "a calculated one from the Alexandria database"}, "ground_state": {"method": "r²SCAN+rVV10", "program": "our DFT code", "energy_above_hull_meV_per_atom": 41, "magnetic_order": "antiferromagnetic", "kind_of_order_is_decided_in_this_method": false}, "repeats": [{"of": "a calculation of field gradients", "report": ["Where the record gives no value, any figure that this repeat has for it isn't a value either.", "Electric field gradients at Cd, by VASP in r²SCAN+rVV10, for the crystal at rest. Vzz is the tensor's principal value of largest size, in 10²¹ V/m², and η its asymmetry. Every atom is held where it was in our DFT code's calculation of the field gradients.", "Cd: Vzz = −3.11 towards a neighbouring Se and η = 0.38.", "Vzz at other sites: Tl −4.59, U +2.95, Se1 +8.52, Se2 +8.85. Vzz at U is unsure, since the f shell may be partly filled, and this calculation can't be relied on for which of its orbitals are filled.", "Spin–orbit coupling is left out, which can move the gradients at and beside Tl and U.", "In our tests in r²SCAN, gradients of over 10²¹ V/m² differed between the two codes by 2.5% in the median, and by 14% or more at one site in ten.", "The number of sites follows from the structure, which the repeat holds, so it isn't checked."]}], "notes_on_the_results": {"notes": ["In 10²¹ V/m², Vzz comes out as −3.32 (asymmetry 0.60) at U. That isn't given as a value, since the f shell may be partly filled, and this calculation can't be relied on for which of its orbitals are filled.", "At Tl, Se1 and Se2, a coarser mesh of k-points may change the gradient by up to a quarter, or by 0.04 × 10²¹ V/m² where it is small.", "The remaining notes are on the crystal's structure and ground state.", "The magnetic order is undecided, since the lowest states are too close to rank with confidence."]}, "run_times": {"this_property": ["Our DFT code, r²SCAN+rVV10 single point with electric field gradients, 2 runs (22 atoms, spin-polarised): 6.7 min (147 k-points) and 12 min (324 k-points) on 16 vCPUs (Intel Xeon)."]}}